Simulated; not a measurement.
{"formula": "Rh2S3", "space_group": "Pbcn", "property": "relaxed structure and ground state", "method": {"name": "LAK", "program": "VASP 6.6.1", "in_general": "The crystal is relaxed with density functional theory in VASP, a plane-wave PAW code, using LAK, a meta-GGA functional, with spin. DFT starts from a learned potential's guess (PET-MAD or PET-OMat) where that lies near the starting structure, and from the starting structure too where the guess goes far. A few collinear magnetic orders are tried wherever a moment survives, and the relaxation keeps the starting symmetry unless such an order lowers it. All this is at 0 K, for perfectly ordered crystals, without zero-point energy, spin–orbit coupling, a Hubbard U or long-range dispersion forces. VASP gives the energies, forces and stresses, and our own optimiser moves the atoms and the cell, with the stress corrected for the finite cutoff."}, "values": {"volume_Å3_per_atom": 16.64, "density_g_per_cm3": 6.03, "formation_energy_eV_per_atom": -0.628, "band_gap_eV": 0.68, "least_direct_gap_eV": 0.68, "magnetic_order": "none"}, "structure": {"cell": {"a": 8.678, "b": 6.103, "c": 6.282}, "sites": [["Rh", "8d", 0.1045, 0.2483, 0.0335], ["S", "4c", 0, 0.5493, 0.25], ["S", "8d", 0.1507, 0.109, 0.3937]], "relaxed_in": "LAK", "starting_structure": "a measured one from the Crystallography Open Database", "before_relaxation": {"space_group": "Pbcn", "cell": {"a": 8.462, "b": 5.985, "c": 6.138}, "sites": [["Rh", "8d", 0.1065, 0.2483, 0.0338], ["S", "4c", 0, 0.5475, 0.25], ["S", "8d", 0.1518, 0.1094, 0.393]]}}, "measured": ["Measured at an unlisted temperature: a = 8.462 Å, b = 5.985 Å and c = 6.138 Å (Parthé et al., Acta Crystallographica, 1967; COD 9007492). The relaxed volume is 7.0% larger. In the measured cell, the relaxed fractional coordinates put every atom within 0.02 Å of its measured place."], "notes_on_the_results": {"notes": ["Relaxed Rh₂S₃: space group Pbcn, 20 atoms in the primitive cell, 16.64 Å³ per atom, 6.03 g/cm³", "Neighbours: Rh has 6 S at 2.35 to 2.46 Å [RhS₆ octahedron, angles 79 to 108°]. S1 has 4 Rh (2 at 2.35 and 2 at 2.46 Å). S2 has 4 Rh at 2.38 to 2.46 Å. The shortest Rh–Rh distance is 3.27 Å.", "Formation energy: −0.628 eV per atom, from fcc Rh (space group Fm-3m) and orthorhombic S₈ (space group Fddd).", "Magnetism: no moments survive from a start with parallel spins.", "Band gap (LAK): 0.68 eV, direct, at Γ."]}, "run_times": {"this_calculation": ["VASP, LAK single point (20 atoms, 3×3×3 k-mesh, spin-polarised, light settings): 6.8 min on 4 vCPUs (Intel Xeon).", "VASP, LAK single point, 2 runs (20 atoms): 3.7 min (72 k-points) and 3.7 min (64 k-points) on 16 vCPUs (AMD EPYC).", "The learned potential PET-OMat, finite-difference Hessian to precondition DFT's relaxation (20 atoms): 10 s on 4 vCPUs (Intel Xeon).", "VASP, LAK relaxation (20 atoms, 36 k-points, 6 steps): 13 min on 16 vCPUs (Intel Xeon).", "VASP, LAK single point with band energies (20 atoms, 72 k-points, bands at 106 k-points): 18 min on 16 vCPUs (AMD EPYC).", "Together these used 11 vCPU-hours."]}}